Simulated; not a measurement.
{"formula": "CrRhAs2", "space_group": "Pmn2_1", "property": "Bader charges", "method": {"name": "r²SCAN, with Bader's analysis of the density", "program": "our DFT code", "known_error": "In our tests on over 100 crystals, our DFT code's and VASP's mean charges of an element differed by 0.01 e in the median, and by about 0.3 e at most, in perchlorates, where our DFT code's match a calculation with all the electrons."}, "notes": ["A Bader charge is not an oxidation state: in a salt it's usually smaller, and in an alloy it also counts how the atoms share the space.", "Our own script averages the atoms' charges, and gives any maximum of the density on a bond between two like atoms of a non-metal or metalloid to those atoms.", "Electrons between the atoms, as in an electride, count as an atom's unless the density has a maximum there.", "The remaining notes are on the crystal's structure and ground state.", "r²SCAN puts the magnetic metals Cr, Fe and Co too low in energy beside many of their compounds, so one that has been made can seem unstable, most of all where that element is among its competing phases.", "r²SCAN can give a metal moments that are too large, or that the real one lacks, and can choose the wrong order."], "structure": {"cell": {"a": 3.664, "b": 5.596, "c": 6.152}, "sites": [["Cr", "2a", 0, 0.2417, 0], ["Rh", "2a", 0, 0.7462, 0.0967], ["As", "2a", 0, 0.0605, 0.3795], ["As", "2a", 0, 0.5458, 0.7143]], "relaxed_in": "r²SCAN", "starting_structure": "a calculated one from the Open Quantum Materials Database"}, "values": {"mean_charges_e": {"Cr": 0.98, "Rh": -0.2, "As": -0.39}, "mean_basin_volumes_Å3": {"Cr": 10.6, "Rh": 16.1, "As": 18.2}}, "ground_state": {"method": "r²SCAN", "program": "our DFT code", "energy_above_hull_meV_per_atom": 28, "magnetic_order": "ferromagnetic"}, "run_times": {"this_property": ["Our DFT code, r²SCAN single point with Bader charges (8 atoms, 672 k-points, spin-polarised): 52 s on 16 vCPUs (AMD EPYC)."]}}